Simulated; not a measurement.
{"formula": "LiTlMnCl6", "space_group": "P312", "property": "magnetocrystalline anisotropy and orbital moments", "method": {"name": "r²SCAN with spin–orbit coupling, in the projected form, by second variation", "program": "dft", "known_error": "On insulators with first-row d³ or high-spin d⁵ ions in our tests, it missed the measured anisotropy by up to 0.35 meV per magnetic atom. On eight of those in the DFT code, second variation missed by up to 0.13 meV, which was half of that crystal's measured value, and gave the wrong sign for one with a tiny anisotropy. r²SCAN has no unique form for spins that can tilt. On 60 random magnets with small cells, in the DFT code but with older PAW data and coarser k-meshes, the spin–orbit part in its multicollinear form, which we trust less, differed from the projected form's by a median of 21%, and had the other sign for 6. In the projected form, second variation came within 10% of self-consistent runs for 56 of the 58 of those that had both."}, "notes": ["These values belong to the calculated collinear order, which may well not be the real one, and another order would have others.", "In the calculated order, spins are opposed in all of the Mn–Mn pairs at 5.77 Å and in none at 6.33 Å. The real crystal's pattern can be another.", "Spin–orbit coupling is added to the collinear state by second variation. In r²SCAN the spin moments within atomic spheres are Mn ±4.39 μB. This calculation leaves out the U, so its moments and gap differ from the ground state's. Without spin–orbit coupling, and on a rough k-mesh, the gap is about 0.9 eV.", "The anisotropy is for 0 K, and includes the dipolar energy. We haven't tested the orbital moments against measurements.", "The remaining notes are on the crystal's structure and ground state.", "In our tests on five chlorides and bromides, the gap in r²SCAN with a U was up to 1.5 eV too narrow.", "r²SCAN+U+rVV10 can choose the wrong magnetic order, or give one to a crystal that really has none."], "caution": "Some of these results are doubtful; see the notes after them.", "structure": {"cell": {"a": 6.332, "c": 5.768}, "sites": [["Li", "1a", 0, 0, 0], ["Tl", "1d", "1/3", "2/3", 0.5], ["Mn", "1e", "2/3", "1/3", 0], ["Cl", "6l", 0.3332, 0.0104, 0.7535]], "relaxed_in": "r²SCAN+U+rVV10 (U = 1.7 eV on Mn)", "starting_structure": "a calculated one from the Alexandria database"}, "values": {"anisotropy_constant_MJ_per_m3": -0.059, "anisotropy_energy_meV_per_magnetic_atom": -0.074, "easy_plane_at_right_angles_to": "c", "direction_is_clear_of_the_known_error": false, "orbital_moments_μB": {"spins along c": {"Mn": 0.004}, "spins along [1 −1 0]": {"Mn": 0.004}}}, "ground_state": {"method": "r²SCAN+U+rVV10", "program": "dft", "energy_above_hull_meV_per_atom": 25, "magnetic_order": "antiferromagnetic"}, "notes_on_the_results": {"notes": ["The spins come out lying in the plane at right angles to c. Along c they cost 0.074 meV per magnetic atom more, so K = −0.059 MJ/m³. In our tests on insulators semilocal functionals have missed by as much as this K, so which direction is easiest is in some doubt.", "In meV per magnetic atom, the energy along [1 −1 0] less that along c is made of −0.030 from spin–orbit coupling in second variation and −0.044 from the dipolar fields between the atoms (without a sample's shape). Half the change in each element's spin–orbit energy is Li +0.000, Tl −0.010, Mn −0.019, Cl −0.001. That splits what two elements cause together equally between them, and would add up to the first part if second order were exact.", "Orbital moments are means over a site's atoms, projected on orthogonalised (Löwdin) atomic orbitals, in second variation, and positive where parallel to the atom's spin.", "The dipolar part is summed over the spin density of the run without spin–orbit coupling. It leaves out each atom's field on itself, taking an atom to be all the points that lie nearest to it. With touching spheres as the atoms, it would be −0.043 meV per magnetic atom, in place of −0.044.", "In its projected form, r²SCAN sees the spin density only along the direction that is being tested, so a tilt of the spins away from that direction has no exchange field.", "The finest k-mesh has 384 points, with a smearing of 0.05 eV. The directions are compared by their free energies at that smearing. The PAW data and the cutoff, of 528 eV, are the defaults of the DFT code."]}, "run_times": {"this_property": ["r²SCAN single point, 2 runs (18 atoms, spin-polarised): 16 s (32 k-points) and 18 s (48 k-points) on 4 vCPUs (Intel Xeon).", "NumPy and SciPy, dipolar sum over the spin density: 16 s on 4 vCPUs (Intel Xeon).", "r²SCAN single point with force-theorem magnetic anisotropy, continued from the converged state (18 atoms, 48 k-points, 384-point k-mesh for the non-self-consistent bands, spin-polarised): 4.6 min on 4 vCPUs (Intel Xeon).", "Together these used 22 vCPU-minutes."]}}